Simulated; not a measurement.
{"series": "A molecule breaks one of a surface atom's bonds (the proton's relay: none; the surface: diamond(100)-(2×1), with one H on each dimer atom; the site: 1; the bond: to *CH (a dimer bond); the atom's end groups: H; the atom's bonds to the solid: 3)", "what_changes": "the etchant", "about": "These values are gathered from the members' own records, and the series may have further members that aren't given here. A pair of members is compared in the methods that have both. The methods disagree on it if two put it in opposite orders, each by more than any stated margin, and it's otherwise too close to tell if one is within that margin. Signs are counted likewise. A percentage is null where the mean size is within the margin. Agreement between methods doesn't show that they're right.", "quantities": [{"quantity": "the reaction energy, in eV", "methods_and_checks": ["Plane-wave PAW DFT on slabs in the DFT code, with no zero-point terms. A learned potential proposed the structures, r²SCAN+rVV10 converged them, and any other method is a single point on those. Where 17 saddles from the same search were set against experiments, mostly for small molecules on silicon and metals, r²SCAN+rVV10's energy from the gas was off by 0.38 eV on average (70% of their mean size), and too low in 16. Against seven measured activation energies of eliminations from silanes, halodisilanes and germanes in the gas, r²SCAN+rVV10 with zero-point terms was off by 0.18 eV on average (8%), and missed our mark on the changes between like reactions (0.28 eV off, or about 100% of their mean size). On those molecules ωB97M-V (7%) and CCSD(T) (5%) met our marks. The highest step of one atom's removal didn't predict the measured activation energies of eight whole etches of Si and SiO₂, and missed our mark. Three of those, all by halogens or their atoms, had a stage for which no path to a stable product was found, and the other five were off by 0.8 eV on average (about 80%). RPBE has no dispersion term, so can put a state that dispersion binds, as it does a large adsorbed molecule, far too high. The methods' agreement is therefore also counted without it."], "members": [{"member": "Cl₂", "note": "Its own record lists a doubt. A search for the etchant's first reaction there has a record of its own. It's to the lowest product found. The first search's product gives +1.75 eV in r²SCAN+rVV10.", "r²SCAN+rVV10": 1.02, "HSE06-D3(BJ)": 1.07, "rev-vdW-DF2": 1.19, "RPBE": 2.27, "ωB97M-V": 1.11}, {"member": "F₂", "note": "Its own record lists a doubt. A search for the etchant's first reaction there has a record of its own. It's to the lowest product found. The first search's product gives -2.32 eV in r²SCAN+rVV10.", "r²SCAN+rVV10": -2.87, "HSE06-D3(BJ)": -2.74, "rev-vdW-DF2": -2.56, "RPBE": -1.75, "ωB97M-V": -2.86}, {"member": "H₂O₂", "note": "Its own record lists a doubt. A search for the etchant's first reaction there has a record of its own. It's to the lowest product found. The first search's product gives -0.19 eV in r²SCAN+rVV10.", "r²SCAN+rVV10": -0.56, "HSE06-D3(BJ)": -0.47, "rev-vdW-DF2": -0.34, "RPBE": 0.63, "ωB97M-V": -0.57}], "agreement": {"margin": 0.03, "all methods but RPBE": {"on_each_member's_sign": {"agree": 3, "disagree": 0}, "on_each_pair's_order": {"agree": 3, "disagree": 0}}, "all methods": {"on_each_member's_sign": {"agree": 2, "disagree": 1}, "on_each_pair's_order": {"agree": 3, "disagree": 0}}, "HSE06-D3(BJ) against r²SCAN+rVV10": {"on_each_member's_sign": {"agree": 3, "disagree": 0}, "on_each_pair's_order": {"agree": 3, "disagree": 0}, "mean_difference": 0.09, "mean_absolute_difference_as_percent_of_the_mean_size": 6.1, "mean_absolute_difference_in_changes_between_members_as_percent_of_their_mean_size": 2.1}, "rev-vdW-DF2 against r²SCAN+rVV10": {"on_each_member's_sign": {"agree": 3, "disagree": 0}, "on_each_pair's_order": {"agree": 3, "disagree": 0}, "mean_difference": 0.233, "mean_absolute_difference_as_percent_of_the_mean_size": 15.7, "mean_absolute_difference_in_changes_between_members_as_percent_of_their_mean_size": 3.6}, "ωB97M-V against r²SCAN+rVV10": {"on_each_member's_sign": {"agree": 3, "disagree": 0}, "on_each_pair's_order": {"agree": 3, "disagree": 0}, "mean_difference": 0.03, "mean_absolute_difference_as_percent_of_the_mean_size": 2.5, "mean_absolute_difference_in_changes_between_members_as_percent_of_their_mean_size": 2.6}, "RPBE against r²SCAN+rVV10": {"on_each_member's_sign": {"agree": 2, "disagree": 1}, "on_each_pair's_order": {"agree": 3, "disagree": 0}, "mean_difference": 1.19, "mean_absolute_difference_as_percent_of_the_mean_size": 80.0, "mean_absolute_difference_in_changes_between_members_as_percent_of_their_mean_size": 3.3}}}]}